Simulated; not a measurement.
{"formula": "Zr(HPO3)2", "space_group": "P-3m1", "property": "electric field gradients and quadrupole couplings", "method": {"name": "r²SCAN+rVV10", "program": "dft", "known_error": "In our tests on 74 crystals, 83 quadrupole couplings of various elements lay typically 10% from the measured ones, and within 25% four times in five, though small ones can be far off."}, "notes": ["The gradients are for atoms at rest. Vzz is the tensor's principal value of largest size. A coupling is the size of eQVzz/h, for the isotope's tabulated quadrupole moment Q (Stone, IAEA, INDC(NDS)-0833, 2021).", "Our tests had no ²H. Where water or a CH₃, NH₃ or NH₄ group turns, a measured coupling is an average, and can be far smaller.", "The remaining notes are on the crystal's structure and ground state.", "The gap in r²SCAN+rVV10 is typically 20 to 30% too narrow, by our tests."], "caution": "The crystal's structure or ground state is in some doubt; see the notes after the results.", "values": {"sites": {"Zr": {"Vzz_1e21_V_per_m2": 3.39, "asymmetry": 0.0, "isotope": "91Zr", "quadrupole_coupling_size_MHz": 14.4, "highest_NQR_line_MHz": 4.33}, "H": {"Vzz_1e21_V_per_m2": 1.73, "asymmetry": 0.0, "isotope": "2H", "quadrupole_coupling_size_MHz": 0.12, "highest_NQR_line_MHz": 0.09}, "P": {"Vzz_1e21_V_per_m2": -3.05, "asymmetry": 0.0}, "O": {"Vzz_1e21_V_per_m2": 8.7, "asymmetry": 0.07, "Vzz_axis": "towards a neighbouring P", "isotope": "17O", "quadrupole_coupling_size_MHz": 5.38, "highest_NQR_line_MHz": 1.61}}}, "structure": {"cell": {"a": 5.466, "c": 5.241}, "sites": [["Zr", "1a", 0, 0, 0], ["H", "2d", "1/3", "2/3", 0.4232], ["P", "2d", "1/3", "2/3", 0.6895], ["O", "6i", 0.1796, 0.8204, 0.7746]], "relaxed_in": "r²SCAN+rVV10", "starting_structure": "a measured one from the Crystallography Open Database"}, "ground_state": {"method": "r²SCAN+rVV10", "program": "dft", "energy_above_hull_meV_per_atom": 0, "magnetic_order": "none"}, "notes_on_the_results": {"notes": ["Among the atoms of O, Vzz lies along 3 different directions.", "By Löwdin's projections, O's p orbital along the axis of Vzz holds 1.55 electrons, and the two across it 1.77 each on average. These counts move charge from anions to cations, so they compare only between sites with like neighbours, and to about 0.03 electron. In our tests such counts followed large changes of a gradient, but not always those of about 10%.", "The remaining notes are on the crystal's structure and ground state.", "Its cell's c ends 6% shorter than in the measured structure from which it began. The calculation leaves out thermal and zero-point expansion."]}, "run_times": {"this_property": ["r²SCAN+rVV10 single point with electric field gradients (11 atoms, 336 k-points): 8 s on 4 vCPUs (AMD EPYC).", "r²SCAN+rVV10 single point (11 atoms, 336 k-points): 6 s on 4 vCPUs (AMD EPYC).", "Together these used 56 vCPU-seconds."]}}